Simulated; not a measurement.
{"formula": "C13H9BCl3N", "space_group": "P-1", "property": "effective masses", "method": {"name": "r²SCAN+rVV10 without spin–orbit coupling or phonons, as the bare bands' conductivity masses, averaged over each edge's carriers at 300 K", "program": "The DFT code and BoltzTraP2 26.3.1"}, "notes": ["A carrier's mass is the harmonic mean over directions.", "The distance to the next band is the least at one k-point, among the states within 0.1 eV of the edge.", "A density-of-states mass gives the effective density of states at 300 K, and can lie under the conductivity mass where a band isn't parabolic.", "Coordinates of k are in the reciprocal axes of the conventional cell."], "caution": "Some of these results are doubtful; see the notes after them.", "values": {"electron_mass_mₑ": 2.3, "electron_masses_by_direction_mₑ": {"at 12° from [10−1]": 1.0, "at 5° from [1−10]": 3.8, "at 4° from [111]": 27}, "electron_density_of_states_mass_mₑ": 3.3, "effective_density_of_conduction_states_at_300_K_per_cm3": 1.5e+20, "conduction_bottom_at": "zone-boundary point k = (0, 0, 0.5)", "distance_to_the_next_conduction_band_eV": 0.14, "hole_mass_mₑ": 18, "hole_masses_by_direction_mₑ": {"at 21° from [11−1]": 12, "at 15° from [101]": 22, "at 14° from the normal to the bc plane": 23}, "hole_density_of_states_mass_mₑ": 11, "effective_density_of_valence_states_at_300_K_per_cm3": 9.7e+20, "valence_top_at": "zone-boundary point k = (0, 0, 0.5)", "distance_to_the_next_valence_band_eV": 0.0}, "structure": {"cell": {"a": 8.734, "b": 9.222, "c": 9.374, "alpha": 84.09, "beta": 63.9, "gamma": 62.96}, "sites": [["C", "2i", 0.0055, 0.1962, 0.003], ["C", "2i", 0.0063, 0.2488, 0.3883], ["C", "2i", 0.0344, 0.8097, 0.8364], ["C", "2i", 0.0674, 0.234, 0.2217], ["C", "2i", 0.1276, 0.2595, 0.9042], ["C", "2i", 0.1358, 0.792, 0.5113], ["C", "2i", 0.1537, 0.2838, 0.7447], ["C", "2i", 0.1774, 0.8541, 0.7298], ["C", "2i", 0.2249, 0.8487, 0.5701], ["C", "2i", 0.2257, 0.3035, 0.9666], ["C", "2i", 0.2624, 0.3583, 0.6534], ["C", "2i", 0.3284, 0.388, 0.8727], ["C", "2i", 0.3437, 0.4153, 0.7213], ["H", "2i", 0.0657, 0.2984, 0.4376], ["H", "2i", 0.0682, 0.8403, 0.0425], ["H", "2i", 0.0822, 0.2441, 0.6996], ["H", "2i", 0.1835, 0.7773, 0.3831], ["H", "2i", 0.2519, 0.887, 0.7774], ["H", "2i", 0.2829, 0.3774, 0.5317], ["H", "2i", 0.3345, 0.8817, 0.4881], ["H", "2i", 0.3893, 0.437, 0.921], ["H", "2i", 0.4189, 0.4848, 0.6536], ["B", "2i", 0.382, 0.2463, 0.1554], ["N", "2i", 0.2143, 0.2673, 0.1162], ["Cl", "2i", 0.3256, 0.4509, 0.2348], ["Cl", "2i", 0.3829, 0.842, 0.0277], ["Cl", "2i", 0.4195, 0.096, 0.2997]], "relaxed_in": "r²SCAN+rVV10", "starting_structure": "a measured one from the Crystallography Open Database"}, "ground_state": {"method": "r²SCAN+rVV10", "program": "dft", "energy_above_hull_meV_per_atom": 174, "magnetic_order": "none"}, "notes_on_the_results": {"notes": ["The remaining notes are on the crystal's structure and ground state.", "In our tests on crystals of molecules, so narrow a gap in r²SCAN+rVV10 was typically 25 to 40% narrower than HSE06's, which may itself be too narrow."], "on_the_method": {"known_error": "We have no test on crystals of molecules or on bands as narrow as its holes', whose masses depend strongly on the functional, and whose real carriers often hop as small polarons."}}, "run_times": {"this_property": ["r²SCAN+rVV10 single point with band energies, 5 runs (54 atoms, 3×3×3 k-mesh): from 12 s (bands at 61 k-points) to 85 s (bands at 320 k-points) on 16 vCPUs, summing to 3.8 min.", "BoltzTraP2, band interpolation and Boltzmann transport (54 atoms, 5 bands, 567 irreducible k-points): 6 s on 4 vCPUs (AMD EPYC).", "Together these used 61 vCPU-minutes."]}}